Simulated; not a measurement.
{"material": "amorphous Hf₆₈Ba₁₉Al₁₃ oxynitride with 31% N", "nominal_atomic_percent": {"Al": 5.18, "Ba": 7.57, "Hf": 27.08, "N": 18.65, "O": 41.52}, "how_its_cells_were_made": "The learned potential PET-MAD-S 1.6 cooled 6 melts of about 101 atoms (starting temperature 4400 to 4500 K) at 97 to 99 K/ps, with its pressure corrected to DFT's, to 45% of their starting temperature, and then to 300 K in a few ps. VASP, in r²SCAN+rVV10 without spin, then relaxed each glass's atoms and volume at 0 K. Springs kept the hot anions from pairing. So fast a quench leaves more disorder than a real glass has, and the composition may really crystallise or unmix.", "cell": "Number 2 of 6. One cell's values scatter about the glass's.", "atoms_in_the_cell": {"Al": 5, "Ba": 8, "Hf": 27, "N": 19, "O": 41}, "structure": {"method": "A learned potential's quench, last relaxed in r²SCAN+rVV10 by our DFT code.", "cubic_cell_side_angstrom": 11.419, "positions_angstrom": {"Al": [[1.86, 8.79, 3.8], [8.67, 5.44, 9.02], [0.85, 1.84, 10.3], [10.33, 6.8, 7.8], [2.14, 11.1, 9.34]], "Ba": [[5.48, 2.2, 5.34], [6.17, 11.05, 7.91], [0.78, 5.99, 10.66], [3.29, 5.7, 6.67], [3.64, 2.44, 0.57], [10.45, 9.55, 9.33], [9.32, 0.56, 6.32], [2.76, 5.74, 2.81]], "Hf": [[10.29, 8.58, 1.7], [5.93, 4.78, 2.76], [7.61, 3.54, 0.29], [7.95, 7.43, 11.17], [7.38, 10.57, 3.69], [10.8, 11.28, 3.29], [1.31, 8.66, 6.73], [5.23, 5.81, 11.04], [9.05, 5.68, 2.33], [6.42, 3.8, 8.56], [3.91, 8.12, 9.48], [8.76, 11.35, 0.7], [6.57, 7.06, 4.77], [1.3, 10.23, 0.68], [6.67, 7.15, 7.97], [3.68, 10.87, 2.93], [0.37, 2.82, 4.85], [3.05, 2.5, 8.02], [2.26, 0.29, 5.95], [5.43, 8.45, 2.17], [0.1, 3.78, 7.77], [11.33, 6.05, 4.53], [8.72, 4.53, 5.75], [8.82, 1.82, 9.3], [0.02, 3.54, 1.85], [9.44, 8.36, 5.22], [8.6, 2.54, 3.06]], "N": [[6.98, 8.59, 3.51], [3.41, 8.85, 2.72], [7.62, 5.39, 4.05], [10.45, 5.15, 8.63], [8.4, 0.58, 2.53], [9.41, 10.17, 4.18], [9.32, 3.76, 1.49], [9.99, 6.38, 6.01], [2.62, 1.44, 9.65], [10.01, 7.36, 3.39], [8.54, 9.29, 0.6], [0.97, 3.05, 0.21], [7.26, 2.1, 8.02], [1.44, 7.39, 4.95], [8.86, 7.37, 9.0], [7.56, 5.14, 7.4], [0.64, 9.7, 2.71], [7.26, 5.64, 1.08], [8.05, 1.54, 11.12]], "O": [[0.4, 0.65, 4.95], [7.72, 8.09, 6.25], [5.57, 10.63, 2.41], [5.2, 6.73, 3.22], [0.7, 11.39, 10.46], [3.85, 0.82, 7.09], [10.71, 9.21, 6.51], [1.94, 4.14, 8.53], [8.37, 3.88, 9.85], [0.2, 5.52, 2.12], [9.65, 6.85, 0.69], [4.61, 4.26, 4.11], [2.98, 8.12, 7.77], [5.84, 7.79, 0.27], [8.02, 2.71, 4.94], [6.72, 2.96, 2.17], [0.31, 8.55, 0.22], [6.86, 11.3, 5.39], [0.84, 4.6, 5.82], [3.42, 0.79, 4.36], [4.85, 6.28, 8.92], [1.48, 3.36, 3.32], [4.5, 4.84, 1.25], [10.21, 3.03, 6.35], [4.69, 3.55, 7.57], [10.98, 2.2, 9.06], [3.38, 6.78, 10.93], [2.74, 0.11, 1.36], [2.8, 9.75, 10.29], [5.72, 3.78, 10.56], [5.76, 8.75, 8.92], [10.71, 11.06, 1.15], [1.6, 2.22, 6.56], [0.45, 7.54, 8.2], [5.42, 6.97, 6.35], [2.27, 9.88, 5.17], [10.15, 4.32, 4.03], [7.02, 6.03, 9.87], [10.64, 1.97, 3.17], [1.57, 10.61, 7.71], [8.86, 11.33, 8.78]]}}, "density": {"method": "The volume that VASP's r²SCAN+rVV10 gave after the learned potential's quench.", "known_error": "It was 4% from the measured density (root mean square) in 45 oxide glasses and dense films.", "g_per_cm3": 7.78}, "thermal_conductivity": {"method": "Calculated by the harmonic theory of Allen and Feldman, in r²SCAN+rVV10 without spin, by our plane-wave PAW DFT code. That relaxed the cell's atoms again at its volume, to 0.003 eV/Å, and found its force constants by perturbation theory, at 500 eV and Γ. They were interpolated to 4×4×4 wavevectors, with the long-ranged forces of the Born charges. A mode's diffusivity sums its couplings to the others by the heat flux, and we gave that sum's delta function a Gaussian's standard deviation of 1.1 meV, which is four spacings of the lower half of the modes. The modes have Bose–Einstein statistics, and the structure is frozen at every temperature. Anharmonicity, the long free paths of sound waves, any electrons' heat and a film's interfaces are left out.", "known_error": "It usually reads low, and it failed its check on films. For about 55 bulk oxide glasses at room temperature, it gave a median 0.8 of the measured value, and 0.65 to 1.1 for eight in ten. About a quarter of those were measured as diffusivities, which we multiplied by our own heat capacities. For 19 oxide and nitride films the median was 0.8 too, but that range was 0.5 to 1.6, and it predicted the changes between one laboratory's films no better than assuming none. In–Zn and In–Ga–Zn oxides read 0.45 to 0.75, and no oxide of Hf or Zr could be checked. Other temperatures are nearly unchecked, and the cold values can be much lower still, as Si₃N₄'s was at 100 K.", "at_300_k_w_per_m_k": 0.581, "along_x_y_and_z_at_300_k_w_per_m_k": [0.556, 0.597, 0.591], "by_temperature_w_per_m_k": {"100 K": 0.316, "150 K": 0.413, "200 K": 0.487, "250 K": 0.542, "300 K": 0.581, "400 K": 0.631, "500 K": 0.659, "600 K": 0.676}}, "dielectric_response": {"method": "Perturbation theory in r²SCAN+rVV10 by our DFT code, on a shifted 2×2×2 mesh, with the ions' part from the harmonic modes at Γ. One soft mode can dominate that part in a cell.", "known_error": "These weren't themselves checked against measurements. In 356 oxide cells both constants were a median 2% above those of a method in VASP, whose static constant erred by about 25% against measured oxides. That one was 1.6 to 1.8 times too high for five of nine films with much La or Zr, and only 0.4 to 0.6 of the four highest measured constants, those of Nb₂O₅, SrTa₂O₆, LaLuO₃ and a bismuth borate.", "electronic_dielectric_constant": 4.48, "static_dielectric_constant": 17.2, "mean_born_charges_e": {"Al": 2.72, "Ba": 2.86, "Hf": 4.43, "N": -2.92, "O": -2.45}}, "run_times": ["r²SCAN+rVV10 relaxation, perturbation theory with a field and Allen–Feldman sums in our DFT code (100 atoms): 921 s on 16 vCPUs (AMD EPYC)."]}